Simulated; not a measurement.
{"formula": "Fe5GaAl2", "space_group": "I4/mmm", "property": "magnetocrystalline anisotropy and orbital moments", "method": {"name": "r²SCAN with spin–orbit coupling, in the projected form, by second variation, summed by tetrahedra, without the spins' canting", "program": "dft", "known_error": "On 20 ferromagnetic metals in our tests, given their measured structures and orders, it had the measured easy direction for 16 and the anisotropy constant within a factor of two for 10, but another order can reverse its sign. r²SCAN has no unique form for spins that can tilt. On 60 random magnets with small cells, in the DFT code but with smearing, older PAW data and coarser k-meshes, the spin–orbit part in its multicollinear form, which we trust less, differed from the projected form's by a median of 21%, and had the other sign for 6."}, "notes": ["The anisotropy is for 0 K, and includes the dipolar energy. We haven't tested the orbital moments against measurements.", "An element's sites are numbered as they come in the structure.", "The remaining notes are on the crystal's structure and ground state.", "r²SCAN puts the magnetic metals Cr, Fe and Co too low in energy beside many of their compounds, so one that has been made can seem unstable, most of all where that element is among its competing phases.", "r²SCAN can give a metal moments that are too large, or that the real one lacks, and can choose the wrong order."], "structure": {"cell": {"a": 6.108, "c": 5.379}, "sites": [["Fe", "2a", 0, 0, 0], ["Fe", "8f", 0.25, 0.25, 0.25], ["Ga", "2b", 0, 0, 0.5], ["Al", "4c", 0, 0.5, 0]], "relaxed_in": "r²SCAN", "starting_structure": "a calculated one from the Alexandria database"}, "values": {"anisotropy_constant_MJ_per_m3": -0.31, "anisotropy_energy_meV_per_magnetic_atom": -0.039, "easy_plane_at_right_angles_to": "c", "direction_is_clear_of_the_k_point_error": true, "field_that_turns_it_out_of_the_plane_T": 0.56, "spin_magnetisation_T": 1.4, "orbital_moments_μB": {"spins along c": {"Fe1": 0.047, "Fe2": 0.063, "Ga": -0.003, "Al": -0.003}, "spins along a": {"Fe1": 0.053, "Fe2": 0.075, "Ga": -0.002, "Al": -0.002}}}, "ground_state": {"method": "r²SCAN", "program": "dft", "energy_above_hull_meV_per_atom": 92, "magnetic_order": "ferromagnetic"}, "notes_on_the_results": {"notes": ["Spin–orbit coupling is added to the collinear state by second variation. In r²SCAN the spin moments within atomic spheres are Fe1 2.77, Fe2 2.51, Ga −0.11, Al −0.10 μB.", "The spins lie in the plane at right angles to c. Along c they cost 0.0388 meV per magnetic atom more, so K = −0.310 MJ/m³, to within about 0.118 from the k-points and how they are summed.", "In meV per magnetic atom, the energy along a less that along c is made of −0.0176 from spin–orbit coupling in second variation with smearing, −0.0296 from removing the smearing and +0.0083 from the dipolar fields between the atoms (without a sample's shape). Half the change in each element's spin–orbit energy is Fe −0.0397, Ga +0.0173, Al +0.0024. That splits what two elements cause together equally between them, and would add up to the first part if second order were exact. The shares leave out what removing the smearing adds, so they are at best a rough guide to which element causes the anisotropy.", "Orbital moments are means over a site's atoms, projected on orthogonalised (Löwdin) atomic orbitals, in second variation, and positive where parallel to the atom's spin.", "As a magnet it has no easy axis, and so no magnetic hardness.", "The dipolar part is summed over the spin density of the run without spin–orbit coupling. It leaves out each atom's field on itself, taking an atom to be all the points that lie nearest to it. With touching spheres as the atoms, it would be +0.009 meV per magnetic atom, in place of +0.008.", "In its projected form, r²SCAN sees the spin density only along the direction that is being tested, so a tilt of the spins away from that direction has no exchange field. Symmetry lets the spins cant when they lie along some of these directions. The projected form leaves out the energy of that canting, which can exceed the whole anisotropy, and reverse its sign.", "The finest k-mesh has 9,720 points. The directions' energies are summed on it by tetrahedra, which have no smearing but converge more slowly with the k-mesh. The density, the spin and orbital moments and the elements' shares have a Gaussian smearing of 0.1 eV. The PAW data and the cutoff, of 561 eV, are the defaults of the DFT code."]}, "run_times": {"this_property": ["r²SCAN single point (8 atoms, 360 k-points, spin-polarised): 27 s on 4 vCPUs (Intel Xeon).", "NumPy and SciPy, dipolar sum over the spin density: 4 s on 4 vCPUs (Intel Xeon).", "r²SCAN single point with force-theorem magnetic anisotropy, continued from the converged state, 2 runs (8 atoms, 360 k-points, spin-polarised): 4.0 min (2,880-point k-mesh for the non-self-consistent bands) and 8.1 min (9,720-point k-mesh for the non-self-consistent bands) on 4 vCPUs (Intel Xeon).", "Together these used 51 vCPU-minutes."]}}